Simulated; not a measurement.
{"formula": "Tl2Pt5S6", "space_group": "P2_1/c", "property": "orbital make-up of the electronic states", "method": {"name": "r²SCAN, with Löwdin's projections of the states", "program": "our DFT code", "known_error": "In our tests on 61 crystals, our DFT code and VASP agreed within 0.05 eV on a centre and 1 point on a share nine times in ten, but another choice of orbitals often changes a share by 10 to 60% of itself, and typically moves a centre by 0.1 eV, or by 0.3 for an early metal's d and 0.7 for a metal's p."}, "notes": ["Our DFT code projects the states on free atoms' orbitals, made orthogonal by Löwdin's method, and our own script averages over energy, so counts and shares are approximate.", "A shell's centre is the mean energy of the middle 80% of its filled states, over all its element's atoms, and its marks are the means around their 10% and 90% points. Its count includes its share of the bonds, so a formally empty shell has one too.", "Energies are from the valence-band top, and states are counted down to −12 eV, or −17 for Tl 6s, Tl 6p and S 3p. A shell may have gaps between its marks, so its centre is a mean and needn't be a level. Weight in a distant band can pull a mark far out, and the centre too.", "The shares of the highest filled and the lowest empty state are means over any states that are degenerate with them. Those within 0.3 eV can differ, since a flatter band nearby can outweigh that state.", "The rest of the states lies in shells that aren't named, such as most elements' outer s, or in no orbital, as between the atoms. Most metals' empty p shells aren't projected on, so their neighbours' counts and shares take in part of that weight.", "These states are calculated without spin–orbit coupling, which would split Pt 5d and Tl 6p.", "The remaining notes are on the crystal's structure and ground state.", "With spin–orbit coupling a gap in r²SCAN is usually too narrow, so it needn't be nearer the real one than the gap without."], "caution": "The crystal's structure or ground state is in some doubt; see the notes after the results.", "values": {"filled_shells": {"Tl 6s": {"electrons_per_atom": 1.9, "centre_eV": -4.54, "lower_mark_eV": -6.6, "upper_mark_eV": -0.7}, "Tl 6p": {"electrons_per_atom": 1.1, "centre_eV": null, "lower_mark_eV": null, "upper_mark_eV": -1.0}, "Pt 5d": {"electrons_per_atom": 8.6, "centre_eV": -2.79, "lower_mark_eV": -5.8, "upper_mark_eV": -0.9}, "S 3p": {"electrons_per_atom": 4.4, "centre_eV": -3.87, "lower_mark_eV": -6.7, "upper_mark_eV": -0.7}}, "shares_within_0.3_eV_of_the_valence_band_top_percent": {"S 3p": 47, "Pt 5d": 38, "Tl 6s": 8, "Tl 6p": 2, "the rest": 6}, "shares_within_0.3_eV_of_the_conduction_band_bottom_percent": {"Pt 5d": 36, "S 3p": 24, "Tl 6p": 22, "Tl 6s": 1, "the rest": 17}, "shares_of_the_highest_filled_state_percent": {"Pt 5d": 40, "Tl 6s": 29, "S 3p": 20, "Tl 6p": 1, "the rest": 9}, "shares_of_the_lowest_empty_state_percent": {"Pt 5d": 38, "S 3p": 26, "Tl 6p": 17, "Tl 6s": 2, "the rest": 16}}, "structure": {"cell": {"a": 7.013, "b": 7.011, "c": 12.404, "beta": 116.4}, "sites": [["Tl", "4e", 0.3375, 0.2098, 0.4548], ["Pt", "2a", 0, 0, 0], ["Pt", "4e", 0.0007, 0.5731, 0.7674], ["Pt", "4e", 0.4997, 0.1868, 0.2551], ["S", "4e", 0.1545, 0.6572, 0.388], ["S", "4e", 0.2559, 0.0602, 0.6645], ["S", "4e", 0.2575, 0.5663, 0.6932]], "relaxed_in": "r²SCAN", "starting_structure": "a calculated one from the Materials Project"}, "ground_state": {"method": "r²SCAN", "program": "our DFT code", "energy_above_hull_meV_per_atom": 0, "magnetic_order": "none"}, "notes_on_the_results": {"notes": ["Part of Tl 6p lies far down, among the s bands, which pull its lower mark down to −11.5 eV, and can pull its centre too, which comes out at −3.64 eV, so neither is given as a value.", "The remaining notes are on the crystal's structure and ground state.", "The ground state's band edges weren't searched for again with spin–orbit coupling, so its gap with that may be too wide.", "Without spin–orbit coupling, a narrow gap in r²SCAN of a compound of Sb, Te, Hg or Tl can be too wide as well as too narrow."]}, "run_times": {"this_property": ["Our DFT code, r²SCAN single point with density of states (26 atoms, 48 k-points, 320-point k-mesh for the density of states): 85 s on 16 vCPUs (AMD EPYC)."]}}